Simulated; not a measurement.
{"formula": "Ba2RhPt3Bi4", "space_group": "P-4m2", "property": "orbital make-up of the electronic states", "method": {"name": "r²SCAN+rVV10, with Löwdin's projections of the states", "program": "our DFT code", "known_error": "In our tests on 61 crystals, our DFT code and VASP agreed within 0.05 eV on a centre and 1 point on a share nine times in ten, but another choice of orbitals often changes a share by 10 to 60% of itself, and typically moves a centre by 0.1 eV, or by 0.3 for an early metal's d and 0.7 for a metal's p."}, "notes": ["Our DFT code projects the states on free atoms' orbitals, made orthogonal by Löwdin's method, and our own script averages over energy, so counts and shares are approximate.", "A shell's centre is the mean energy of the middle 80% of its filled states, over all its element's atoms, and its marks are the means around their 10% and 90% points. Its count includes its share of the bonds, so a formally empty shell has one too.", "Energies are from the Fermi level, and states are counted down to −12 eV, or −17 for Ba 5p, Bi 6s and Bi 6p. A shell may have gaps between its marks, so its centre is a mean and needn't be a level. Weight in a distant band can pull a mark far out, and the centre too.", "Densities of states are of both spins, and are converged to about 5%, except beside narrow peaks and in dips. Those at the Fermi level are averaged over about 0.1 eV, so beside a steep edge they take in its tail.", "The rest of the states lies in shells that aren't named, such as most elements' outer s, or in no orbital, as between the atoms. Most metals' empty p shells aren't projected on, so their neighbours' counts and shares take in part of that weight.", "The empty d shell of Ba is projected on for the shares, and not for the counts.", "The d shell of Ba is wide enough to take in part of the neighbours' states, so its weight at the Fermi level can be too high.", "These states are calculated without spin–orbit coupling, which would split Ba 5p, Bi 6p and Pt 5d."], "values": {"filled_shells": {"Ba 5p": {"electrons_per_atom": 6.0, "centre_eV": -13.74, "lower_mark_eV": -13.9, "upper_mark_eV": -13.0}, "Rh 4d": {"electrons_per_atom": 8.6, "centre_eV": -1.86, "lower_mark_eV": -3.5, "upper_mark_eV": -0.6}, "Pt 5d": {"electrons_per_atom": 9.2, "centre_eV": -3.22, "lower_mark_eV": -4.6, "upper_mark_eV": -1.7}, "Bi 6s": {"electrons_per_atom": 1.8, "centre_eV": -11.35, "lower_mark_eV": -12.7, "upper_mark_eV": -5.8}, "Bi 6p": {"electrons_per_atom": 3.5, "centre_eV": -3.45, "lower_mark_eV": -5.9, "upper_mark_eV": -0.7}}, "states_at_the_fermi_level_per_eV_per_atom": 0.6, "mean_states_per_eV_per_atom_in_ranges_from_the_fermi_level": {"−1.5 to 0 eV": 0.64, "−0.3 to 0 eV": 0.57, "0 to 0.3 eV": 0.56, "0 to 1.5 eV": 0.41}, "shares_at_the_fermi_level_percent": {"Bi 6p": 34, "Pt 5d": 18, "Rh 4d": 18, "Ba 5d": 17, "Bi 6s": 4, "the rest": 9}, "states_at_the_fermi_level_per_eV_per_atom_of_its_element": {"Ba 5d": 0.53, "Rh 4d": 1.08, "Pt 5d": 0.37, "Bi 6s": 0.058, "Bi 6p": 0.51}}, "structure": {"cell": {"a": 4.903, "c": 10.718}, "sites": [["Ba", "2g", 0, 0.5, 0.2429], ["Rh", "1a", 0, 0, 0], ["Pt", "1b", 0.5, 0.5, 0], ["Pt", "2g", 0, 0.5, 0.6245], ["Bi", "1c", 0.5, 0.5, 0.5], ["Bi", "1d", 0, 0, 0.5], ["Bi", "2g", 0, 0.5, 0.8823]], "relaxed_in": "r²SCAN+rVV10", "starting_structure": "a calculated one from the Alexandria database"}, "ground_state": {"method": "r²SCAN+rVV10", "program": "our DFT code", "energy_above_hull_meV_per_atom": 22, "magnetic_order": "none"}, "notes_on_the_results": {"notes": ["Within 1.5 eV of the Fermi level the density of states, per eV and atom and averaged over about 0.1 eV, is highest (1.06) at the lower end of that range. Within 1.5 eV of the Fermi level it is lowest (0.28) at the upper end of that range."]}, "run_times": {"this_property": ["Our DFT code, r²SCAN+rVV10 single point with density of states, 2 runs (10 atoms, 196 k-points, 1,176-point k-mesh for the density of states): 42 to 44 s each on 16 vCPUs (AMD EPYC).", "Of these, the runs added for the analysis of the shells (methods run: r²SCAN+rVV10) used 12 vCPU-minutes.", "Of these, the runs added for the analysis of the Fermi level (methods run: r²SCAN+rVV10) used 11 vCPU-minutes.", "A calculation may also rest on runs that weren't added for it."]}}